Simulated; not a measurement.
{"formula": "Mo2RuAl", "space_group": "Immm", "property": "Bader charges", "method": {"name": "r²SCAN, with Bader's analysis of the density", "program": "our DFT code", "known_error": "In our tests on over 100 crystals, our DFT code's and VASP's mean charges of an element differed by 0.01 e in the median, and by about 0.3 e at most, in perchlorates, where our DFT code's match a calculation with all the electrons."}, "notes": ["A Bader charge is not an oxidation state: in a salt it's usually smaller, and in an alloy it also counts how the atoms share the space.", "Our own script averages the atoms' charges, and gives any maximum of the density on a bond between two like atoms of a non-metal or metalloid to those atoms.", "Electrons between the atoms, as in an electride, count as an atom's unless the density has a maximum there."], "values": {"mean_charges_e": {"Mo": -0.01, "Ru": -1.67, "Al": 1.68}, "mean_basin_volumes_Å3": {"Mo": 15.6, "Ru": 20.3, "Al": 6.6}}, "structure": {"cell": {"a": 3.115, "b": 4.193, "c": 8.901}, "sites": [["Mo", "4i", 0, 0, 0.2462], ["Ru", "2b", 0, 0.5, 0.5], ["Al", "2d", 0.5, 0, 0.5]], "relaxed_in": "r²SCAN", "starting_structure": "a calculated one from the Alexandria database"}, "ground_state": {"method": "r²SCAN", "program": "our DFT code", "energy_above_hull_meV_per_atom": 65, "magnetic_order": "none"}, "run_times": {"this_property": ["Our DFT code, r²SCAN single point with Bader charges (4 atoms, 3,888 k-points): 31 s on 4 vCPUs (AMD EPYC)."]}}